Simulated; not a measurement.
{"formula": "Sn2S3", "space_group": "Pnma", "property": "pair of antisites", "of": {"defect": "S and Sn on each other's sites", "charge": 0}, "method": {"name": "r²SCAN+rVV10 supercell, relaxed in a fixed cell", "program": "dft", "known_error": "It wasn't checked against measurement; in seven tests a larger cell changed it by up to 0.34 eV, and may change it by more where the two atoms aren't neighbours or leave their sites."}, "notes": ["Two nearby atoms of unlike elements, from among S and Sn, were exchanged in a supercell of 80 atoms that repeats every 11.7 Å, and all atoms were relaxed in the fixed cell.", "Only the neutral defect was calculated, though in a crystal with a gap a charged one may cost less.", "An element's sites are numbered in the order in which the structure lists them.", "The values leave out spin–orbit coupling."], "caution": "The crystal's structure or ground state is in some doubt; see the notes after the results.", "values": {"energy_to_exchange_two_nearby_atoms_eV": 2.91}, "structure": {"cell": {"a": 8.974, "b": 3.758, "c": 14.083}, "sites": [["Sn", "4c", 0.0213, 0.25, 0.1683], ["Sn", "4c", 0.163, 0.25, 0.5517], ["S", "4c", 0.0199, 0.25, 0.3935], ["S", "4c", 0.1633, 0.25, 0.996], ["S", "4c", 0.2844, 0.25, 0.7122]], "relaxed_in": "r²SCAN+rVV10", "starting_structure": "a measured one from the Crystallography Open Database"}, "ground_state": {"method": "r²SCAN+rVV10", "program": "dft", "energy_above_hull_meV_per_atom": 0, "magnetic_order": "none"}, "notes_on_the_results": {"notes": ["The cheapest pair is S3–Sn1 (2.64 Å), whose exchange takes 2.91 eV.", "The mean distance to the atoms that were nearest to each site goes from 2.59 to 3.03 Å with Sn on S3's site and from 2.67 to 2.66 Å with S on Sn1's site. The distances that shorten by 0.4 Å or more, to under 3.6 Å, are 1 S–S from 2.64 to 2.07 Å, 1 S–Sn from 3.41 to 2.74 Å, 1 S–Sn from 3.62 to 2.88 Å, 1 S–Sn from 3.76 to 3.17 Å, 1 S–Sn from 3.62 to 3.22 Å and 1 S–S from 4.14 to 3.48 Å. Besides, 2 Sn and 1 S move by 0.6 to 0.8 Å.", "The crystal's gap in r²SCAN+rVV10 is 0.82 eV, and the swap leaves no level deep in it, and no free electrons or holes.", "A learned potential (PET-OMat) gave DFT its first guesses, and found no other low minimum by pushing the atoms around this pair, leaving aside any in which it goes back. Also relaxed: S2–Sn1 (2.74 Å) from a pushed guess, 0.11 eV higher; S2–Sn1 (2.74 Å) from its first guess, 0.20 eV higher; S3–Sn2 (2.51 Å) from a pushed guess, 1.07 eV higher; S1–Sn2 (2.61 Å), 1.07 eV higher; S3–Sn2 (2.51 Å) from its first guess, 1.12 eV higher; S2–Sn2 (2.56 Å), 1.18 eV higher. Further pairs were relaxed only with that potential, which puts S1–Sn1 (3.17 Å) and S1–Sn2 (2.57 Å) higher, though it can misrank them. The relaxation kept any symmetry that the pair has, which may be all that stops its atoms from going back.", "The remaining notes are on the crystal's structure and ground state.", "At its size, the gap in r²SCAN+rVV10 is typically 20 to 40% too narrow, by our tests, and can be under half the real one."]}, "run_times": {"this_property": ["The learned potential PET-OMat, relaxations of a supercell with an antisite pair (80 atoms, 7 defect positions): 65 s on 16 vCPUs (Intel Xeon).", "r²SCAN+rVV10 relaxation in a fixed cell, 8 runs (80 atoms, 8 k-points): from 4.5 min (5 steps) to 48 min (25 steps) on 16 vCPUs, summing to 1.8 h.", "r²SCAN+rVV10 single point, 17 runs: from 9 s (20 atoms, 128 k-points) to 11 min (80 atoms, 32 k-points) on 16 vCPUs, summing to 76 min.", "r²SCAN+rVV10 single point (20 atoms, 32 k-points): 14 s on 4 vCPUs (AMD EPYC).", "Together these used 50 vCPU-hours.", "Its runs, timed or not, include those on the perfect crystal."]}}